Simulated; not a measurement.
{"formula": "C10H10F6O", "space_group": "P-1", "property": "spin–orbit splittings at the band edges", "method": {"name": "r²SCAN with spin–orbit coupling", "program": "dft", "known_error": "In our tests on 11 semiconductors with no atom heavier than tellurium, r²SCAN's split-off energies were typically 5% under the measured ones (in Carrier and Wei, arXiv:cond-mat/0403409), while its gaps are usually too narrow, and its spin splittings have had only one test against measurement (Sakano et al., arXiv:1205.3005)."}, "notes": ["The bands, and so the gap, were made self-consistent with spin–orbit coupling, with no atom moved.", "The crystal has an inversion, which with time reversal keeps every level twofold, so no band's spins are split.", "Coordinates of k are in the reciprocal axes of the conventional cell.", "The remaining notes are on the crystal's structure and ground state.", "In a crystal of molecules, the gap in r²SCAN+rVV10 was typically 35 to 45% narrower than by G₀W₀ in our tests."], "structure": {"cell": {"a": 5.923, "b": 7.733, "c": 10.995, "alpha": 80.12, "beta": 86.78, "gamma": 79.45}, "sites": [["C", "2i", 0.02, 0.24, 0.3766], ["C", "2i", 0.0301, 0.0551, 0.3425], ["C", "2i", 0.065, 0.045, 0.205], ["C", "2i", 0.1317, 0.8505, 0.8775], ["C", "2i", 0.1515, 0.6551, 0.8819], ["C", "2i", 0.2187, 0.6552, 0.6124], ["C", "2i", 0.2421, 0.4541, 0.6124], ["C", "2i", 0.3439, 0.5429, 0.865], ["C", "2i", 0.3575, 0.3551, 0.8446], ["C", "2i", 0.4067, 0.334, 0.7073], ["H", "2i", -0.0048, 0.5989, 0.8942], ["H", "2i", 0.0877, 0.2262, 0.4694], ["H", "2i", 0.087, 0.905, 0.1946], ["H", "2i", 0.0972, 0.8803, 0.9712], ["H", "2i", 0.1303, 0.3192, 0.317], ["H", "2i", 0.1277, 0.9934, 0.6235], ["H", "2i", 0.1723, 0.9646, 0.3913], ["H", "2i", 0.2256, 0.0905, 0.171], ["H", "2i", 0.2943, 0.8928, 0.8459], ["H", "2i", 0.3129, 0.4269, 0.5218], ["O", "2i", 0.3909, 0.721, 0.5918], ["F", "2i", 0.0315, 0.3992, 0.6313], ["F", "2i", 0.156, 0.2992, 0.8799], ["F", "2i", 0.3782, 0.6352, 0.3226], ["F", "2i", 0.4035, 0.1614, 0.6983], ["F", "2i", 0.4494, 0.4056, 0.1511], ["F", "2i", 0.4737, 0.7578, 0.0881]], "relaxed_in": "r²SCAN+rVV10", "starting_structure": "a measured one from the Crystallography Open Database"}, "values": {"r²SCAN_gap_without_the_coupling_eV": 4.17, "r²SCAN_gap_with_the_coupling_eV": 4.17, "valence_top_at": "near k = (−0.17, 0.23, 0.44)", "conduction_bottom_at": "Γ", "valence_spin_splitting_meV": 0, "valence_spin_splitting_coefficient_α_eV_Å": 0, "conduction_spin_splitting_meV": 0, "conduction_spin_splitting_coefficient_α_eV_Å": 0}, "ground_state": {"method": "r²SCAN+rVV10", "program": "dft", "energy_above_hull_meV_per_atom": 284, "magnetic_order": "none"}, "notes_on_the_results": {"notes": ["Without the coupling, neither edge is a threefold level that lies clear of the other bands, so no split-off energy is given.", "The remaining notes are on the crystal's structure and ground state.", "Its volume ends 8% smaller than in the measured structure from which it began. The calculation leaves out thermal and zero-point expansion."]}, "run_times": {"this_property": ["r²SCAN single point, 2 runs (54 atoms): 5 s (24 k-points) and 14 s (100 k-points) on 16 vCPUs (AMD EPYC).", "r²SCAN single point with band energies, 2 runs (54 atoms, 24 k-points): 10 s (bands at 38 k-points) and 25 s (bands at 87 k-points) on 16 vCPUs.", "r²SCAN+SOC single point with band energies (54 atoms, 24 k-points, with a search for the band edges over many further k-points): 25 s on 16 vCPUs (AMD EPYC).", "Together these used 21 vCPU-minutes."]}}